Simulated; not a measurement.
{"material": "Dy on Ga₂AsP(001)", "family": "semiconductors under one contact", "design": {"semiconductor": "Ga2AsP", "face": "(001)", "contact": "Dy"}, "name": "Dy on Ga₂AsP(001)", "semiconductor": "Ga2AsP", "semiconductor_face": "(001)", "contact": "Dy", "contact_structure": "hcp", "contact_space_group": "P6_3/mmc", "spin": "none, so any magnetic order is left out", "terminating_element": null, "segregated_element": null, "method": "Periodic cells of alternating semiconductor and contact, each with two interfaces and its own orientation of the contact, which takes the strain. The learned potential PET-MAD chose each cell's endings and arrangement. Our DFT code then relaxed all but the semiconductor's middle in r²SCAN (PAW, 480 eV). A barrier joins r²SCAN's Fermi level to the bulk's HSE06 band edges through the electrostatic potential in that middle, with spin–orbit coupling in the valence edge. It and the interface energy are means of the cell's two interfaces. The interface energy is against the bulk semiconductor and the strained contact, whose strain energy is the learned potential's, at the chemical potentials given, which are in the middle of any range that is left free, and against the pure element for any added atoms. That with no reservoir has each cell at the potentials that favour it least, of those that the two crystals allow with the difference between the two mixed elements held as given. A relaxation has settled once its forces are under 0.12 eV/Å and the next step promises under 0.03 eV, or once they are under 0.35 eV/Å and two steps have gained under 0.03 eV.", "check_against_measurements": {"summary": "The calculated electron barriers were compared with 84 published values, for cleanly laid metals and a few silicides on 16 semiconductors, and their difference between two semiconductors under one contact was 0.42 eV off (root mean square), or 0.38 eV without two partly finished cases. Diamond, SiC, GaN and ZnO were then set aside, as their barriers had been 0.6 to 1.2 eV off in separate checks of changing the contact, and on the other eleven it was 0.30 eV off, against 0.58 eV for predicting none, with barriers that were 0.16 eV too low on average, and nearly 0.4 eV on ZnS, ZnTe and CdTe. The difference between two contacts on one III–V crystal was worse than predicting none, and so was that between two nitrides or other such compounds on Si or Ge. On Ge, counting a later comparison, six of the seven contacts that were calculated under 0.35 eV measure 0.49 to 0.60. The ordered alloys, InAs, GaSb, AlSb, AlP, BP, BAs, BeTe, CdSe, the polar faces of CdS, compound contacts on any of these but Si and Ge, hole barriers, interface energies and the effect of changing the face are unchecked.", "properties": {"electron barrier": {"bar": "missed, with an error in a change of 0.42 eV, against a bar of 0.40 and 1.50 for predicting no change, once two partly finished cases are counted", "least_change_taken_as_resolved": "0.45 eV"}}, "failed": {"a barrier's change between two contacts on one III–V crystal": "an error in a change of 0.22 eV, against a bar of 0.40 and 0.17 for predicting no change", "a barrier's change between two nitrides or other such compounds on Si or Ge": "an error in a change of 0.36 eV, against a bar of 0.40 and 0.26 for predicting no change"}}, "known_limit": "Where our DFT code holds a lanthanide's 4f shell in the core, it uses pslibrary's PAW files with an added f projector. That projector was set by agreement with VASP, so a repeat in VASP isn't wholly independent.", "notes": ["arsenic's chemical potential is against its layers as r²SCAN relaxed them, which lie much further apart than in grey arsenic", "the 4f electrons of Dy are held in the core, as for a trivalent atom", "every interface is clean and at 0 K; the search lets the outer 3 to 4 Å of each crystal mix, which for a reactive metal can take up most or all of the contact, as that may be only 11 Å thick", "the search is short and can miss the lowest arrangement, and the barriers have no image lowering or band bending", "the k-mesh is shifted to leave out the zone's centre, so states at a band's very edge aren't sampled; a negative barrier means that the Fermi level lies in the band, and its size is rough", "VASP supplied the band edges' small steps from the k-mesh to the true extrema, and the spin–orbit shift", "the learned potential was given Y in place of Dy", "the two mixed elements' chemical potentials differ as the energies of formation of GaAs and GaP do, or as nearly as the contact allows", "Ga₂AsP is an ordered crystal, which stands for the alloy with equal parts"], "caution": "Some of these results are doubtful; see the notes after them.", "electron_barrier_eV": 0.81, "hole_barrier_eV": 1.0, "hse06_band_gap_eV": 1.81, "interface_energy_J_per_m2": -3.53, "interface_energy_with_no_reservoir_J_per_m2": -3.18, "values_are": "means over the cells", "cells_without_a_result": 0, "barrier_standard_error_eV": 0.14, "barrier_standard_error_is": "from the 0.14 eV by which such a contact's cells usually scatter", "chemical_potentials_against_the_elements_eV": {"Ga": -0.44, "As": -0.44, "P": -0.59, "Dy": 0.0}, "cells": [{"contact_face": "(10-10)", "contact_strains_percent": [2.1, -0.6], "area_angstrom2": 61.8, "formula": "As21Dy30Ga36P21", "electron_barrier_eV": 0.81, "hole_barrier_eV": 1.0, "interface_energy_J_per_m2": -3.53, "rough_electron_barriers_at_the_semiconductors_upper_and_lower_faces_from_the_field_in_its_middle_eV": [0.73, 0.89], "depth_of_the_deepest_atom_whose_bonding_differs_from_the_bulks_angstrom": 4.3, "k_mesh": [6, 2, 1], "largest_force_eV_per_angstrom": 0.058, "relaxation_settled": true, "thickest_mixed_layer_angstrom": 8.2, "contact_atoms": 30, "contact_atoms_over_3.6_angstrom_from_the_semiconductors": 2, "structure_from_the_learned_potential": {"lattice_angstrom": [[3.93, 3.931, 0.0], [-7.861, 7.861, 0.0], [-2.434, -0.917, 41.237]], "species": ["P", "Dy", "Dy", "Dy", "P", "P", "Dy", "As", "P", "Dy", "Dy", "Ga", "Ga", "Ga", "Dy", "Ga", "Dy", "As", "As", "As", "As", "Ga", "Ga", "Ga", "Ga", "P", "P", "P", "P", "Ga", "Ga", "Ga", "Ga", "As", "As", "As", "As", "Ga", "Ga", "Ga", "Ga", "P", "P", "P", "P", "Ga", "Ga", "Ga", "Ga", "As", "As", "As", "As", "Ga", "Ga", "Ga", "Ga", "P", "P", "P", "P", "Ga", "Ga", "Ga", "Ga", "As", "As", "As", "As", "Ga", "Ga", "Ga", "Ga", "P", "P", "P", "Dy", "Dy", "P", "Dy", "Ga", "Ga", "Ga", "Ga", "Dy", "Dy", "As", "As", "Dy", "Dy", "As", "As", "Dy", "Dy", "Dy", "Dy", "Dy", "Dy", "P", "Dy", "Dy", "Dy", "Dy", "Dy", "Dy", "Dy", "Dy", "Dy"], "cartesian_positions_angstrom": [[-1.848, 10.17, -17.765], [2.23, 5.118, -16.357], [0.032, 8.03, -16.847], [-3.112, 10.46, -15.057], [-5.103, 8.473, -15.096], [-1.807, 3.906, -14.961], [0.503, 2.36, -13.877], [2.549, 4.256, -13.632], [-1.636, 7.939, -14.752], [-3.584, 6.109, -13.622], [0.21, 6.188, -13.451], [-4.717, 9.027, -12.772], [-2.21, 8.787, -12.514], [-1.508, 4.086, -12.33], [2.005, 3.91, -10.858], [-3.995, 4.12, -11.151], [-5.956, 7.685, -10.649], [0.054, 1.981, -9.932], [0.008, 5.868, -9.974], [-3.904, 6.027, -9.712], [-4.014, 9.741, -9.78], [-1.899, 5.882, -8.371], [-1.953, 2.087, -8.395], [-1.985, 9.692, -8.251], [1.926, 1.976, -8.201], [-1.954, 7.787, -6.936], [-5.909, 7.818, -6.949], [1.953, 4.004, -6.982], [-1.95, 3.955, -6.976], [-3.93, 3.931, -5.61], [-3.93, 7.862, -5.61], [0.0, 0.0, -5.61], [0.0, 3.931, -5.61], [-3.93, 5.896, -4.171], [-3.93, 9.827, -4.171], [0.0, 1.965, -4.171], [0.0, 5.896, -4.171], [-1.965, 9.827, -2.731], [-5.896, 9.827, -2.731], [1.965, 5.896, -2.731], [-1.965, 5.896, -2.731], [-1.965, 7.862, -1.39], [-5.896, 7.862, -1.39], [1.965, 3.931, -1.39], [-1.965, 3.931, -1.39], [-3.93, 3.931, -0.048], [-3.93, 7.862, -0.048], [0.0, 0.0, -0.048], [0.0, 3.931, -0.048], [-3.93, 5.896, 1.39], [-3.93, 9.827, 1.39], [0.0, 1.965, 1.39], [0.0, 5.896, 1.39], [-1.965, 9.827, 2.83], [-5.896, 9.827, 2.83], [1.965, 5.896, 2.83], [-1.965, 5.896, 2.83], [-1.965, 7.862, 4.172], [-5.896, 7.862, 4.172], [1.965, 3.931, 4.172], [-1.965, 3.931, 4.172], [-3.93, 3.931, 5.513], [-3.93, 7.862, 5.513], [0.0, 0.0, 5.513], [0.0, 3.931, 5.513], [-3.846, 5.897, 6.968], [-4.008, 9.839, 6.932], [-0.067, 1.962, 6.977], [0.071, 5.874, 6.99], [-5.917, 5.741, 8.242], [1.852, 2.002, 8.387], [-1.822, 6.086, 8.529], [-1.923, 1.847, 8.557], [-5.875, 7.874, 9.697], [1.964, 3.795, 10.018], [-2.172, 3.501, 10.223], [-4.032, 5.611, 10.427], [-3.748, 9.533, 10.537], [-2.076, 7.592, 11.335], [-0.249, 5.562, 11.18], [0.196, 0.629, 11.301], [-0.994, 2.736, 12.192], [-5.822, 7.423, 12.622], [-3.215, 6.426, 13.157], [1.885, 3.162, 12.97], [-1.302, 8.46, 13.882], [1.082, 6.067, 13.981], [-3.238, 10.502, 14.792], [-1.183, 4.45, 14.78], [-4.853, 8.274, 15.233], [-3.703, 5.657, 15.931], [1.028, 2.625, 15.821], [2.99, 4.612, 16.091], [0.454, 7.066, 17.199], [-2.207, 9.902, 17.581], [-5.636, 9.421, 18.553], [-0.269, 3.732, 18.22], [-2.661, 6.442, 18.34], [-4.09, 11.841, 18.622], [-3.359, 10.718, 20.999], [2.026, 5.465, 20.381], [-0.531, 8.215, 20.49], [1.242, 2.19, 22.049], [-1.164, 5.005, 21.505], [-3.952, 7.539, 21.264], [2.946, 4.484, 23.834], [0.748, 7.366, 23.701], [-1.856, 10.612, 24.112]]}, "structure_relaxed_in_r2scan": {"lattice_angstrom": [[3.93, 3.931, 0.0], [-7.861, 7.861, 0.0], [-2.397, -0.881, 41.069]], "species": ["P", "Dy", "Dy", "Dy", "P", "P", "Dy", "As", "P", "Dy", "Dy", "Ga", "Ga", "Ga", "Dy", "Ga", "Dy", "As", "As", "As", "As", "Ga", "Ga", "Ga", "Ga", "P", "P", "P", "P", "Ga", "Ga", "Ga", "Ga", "As", "As", "As", "As", "Ga", "Ga", "Ga", "Ga", "P", "P", "P", "P", "Ga", "Ga", "Ga", "Ga", "As", "As", "As", "As", "Ga", "Ga", "Ga", "Ga", "P", "P", "P", "P", "Ga", "Ga", "Ga", "Ga", "As", "As", "As", "As", "Ga", "Ga", "Ga", "Ga", "P", "P", "P", "Dy", "Dy", "P", "Dy", "Ga", "Ga", "Ga", "Ga", "Dy", "Dy", "As", "As", "Dy", "Dy", "As", "As", "Dy", "Dy", "Dy", "Dy", "Dy", "Dy", "P", "Dy", "Dy", "Dy", "Dy", "Dy", "Dy", "Dy", "Dy", "Dy"], "cartesian_positions_angstrom": [[-1.926, 10.149, -17.691], [2.237, 5.102, -16.389], [-0.014, 8.004, -16.877], [-3.126, 10.426, -15.096], [-5.147, 8.463, -15.038], [-1.855, 3.996, -14.889], [0.462, 2.34, -13.92], [2.502, 4.244, -13.674], [-1.657, 7.949, -14.731], [-3.599, 6.128, -13.642], [0.184, 6.214, -13.416], [-4.724, 9.115, -12.743], [-2.225, 8.774, -12.48], [-1.568, 4.133, -12.376], [1.967, 3.888, -10.876], [-3.955, 4.136, -11.132], [-5.956, 7.659, -10.678], [0.06, 1.955, -9.864], [0.02, 5.866, -9.952], [-3.9, 6.046, -9.688], [-4.027, 9.757, -9.73], [-1.891, 5.879, -8.359], [-1.953, 2.072, -8.377], [-1.978, 9.7, -8.244], [1.907, 1.96, -8.184], [-1.954, 7.79, -6.926], [-5.901, 7.81, -6.934], [1.949, 3.993, -6.97], [-1.949, 3.953, -6.961], [-3.93, 3.931, -5.61], [-3.93, 7.862, -5.61], [0.0, 0.0, -5.61], [0.0, 3.931, -5.61], [-3.93, 5.896, -4.171], [-3.93, 9.827, -4.171], [0.0, 1.965, -4.171], [0.0, 5.896, -4.171], [-1.965, 9.827, -2.731], [-5.896, 9.827, -2.731], [1.965, 5.896, -2.731], [-1.965, 5.896, -2.731], [-1.965, 7.862, -1.39], [-5.896, 7.862, -1.39], [1.965, 3.931, -1.39], [-1.965, 3.931, -1.39], [-3.93, 3.931, -0.048], [-3.93, 7.862, -0.048], [0.0, 0.0, -0.048], [0.0, 3.931, -0.048], [-3.93, 5.896, 1.39], [-3.93, 9.827, 1.39], [0.0, 1.965, 1.39], [0.0, 5.896, 1.39], [-1.965, 9.827, 2.83], [-5.896, 9.827, 2.83], [1.965, 5.896, 2.83], [-1.965, 5.896, 2.83], [-1.965, 7.862, 4.172], [-5.896, 7.862, 4.172], [1.965, 3.931, 4.172], [-1.965, 3.931, 4.172], [-3.93, 3.931, 5.513], [-3.93, 7.862, 5.513], [0.0, 0.0, 5.513], [0.0, 3.931, 5.513], [-3.823, 5.907, 6.95], [-4.0, 9.84, 6.949], [-0.073, 1.959, 6.983], [0.066, 5.881, 6.967], [-5.882, 5.664, 8.224], [1.844, 1.977, 8.415], [-1.821, 6.086, 8.504], [-1.956, 1.845, 8.56], [-5.883, 7.834, 9.76], [1.936, 3.8, 10.011], [-2.22, 3.472, 10.239], [-4.033, 5.588, 10.431], [-3.751, 9.557, 10.467], [-2.093, 7.64, 11.346], [-0.309, 5.529, 11.173], [0.113, 0.602, 11.368], [-1.09, 2.713, 12.208], [-5.747, 7.481, 12.537], [-3.103, 6.424, 13.135], [1.825, 3.13, 12.948], [-1.222, 8.509, 13.876], [1.068, 5.982, 13.968], [-3.203, 10.464, 14.836], [-1.251, 4.42, 14.805], [-4.809, 8.223, 15.175], [-3.712, 5.608, 16.008], [1.037, 2.613, 15.839], [2.988, 4.603, 16.046], [0.466, 7.091, 17.372], [-2.167, 9.87, 17.63], [-5.612, 9.339, 18.504], [-0.222, 3.757, 18.238], [-2.661, 6.448, 18.373], [-4.104, 11.827, 18.582], [-3.422, 10.651, 20.964], [2.057, 5.468, 20.308], [-0.605, 8.199, 20.586], [1.24, 2.19, 21.942], [-1.186, 4.988, 21.4], [-4.068, 7.523, 21.129], [2.958, 4.504, 23.686], [0.79, 7.369, 23.71], [-1.887, 10.589, 24.005]]}}], "notes_on_the_results": {"notes": ["in cell 1 the two interfaces together are rich in the semiconductor's anions, as the search could choose among a face's endings and add atoms; a real contact with fewer to draw on could have another barrier", "in its cell the two crystals have mixed, so the interface isn't abrupt: the barrier there is that of the mixed layer found, and not of the contact's own crystal and face, and the interface energy includes the heat of that reaction, as far as this thin cell and short search let it go", "the search could add or remove atoms at the chemical potentials given, as if from a reservoir, and the interface energy includes what that gained; had the two crystals been their only source, with pure elements left over or the alloy's proportions shifted, the same cells would give −3.18 J/m², or less if those elements reacted in turn", "along (001) this ordered alloy is a stack of pure planes, and the search tried only three of each face's four endings, so which parent compound's layer meets the contact, and a surplus of up to a plane, may come from that limit or from only a slight preference"]}, "run_times": ["structure search with the learned potential PET-MAD (108 atoms): 292 s on 16 vCPUs (Intel Xeon).", "r²SCAN relaxation in our DFT code (108 atoms): 110 s on 16 vCPUs (AMD EPYC).", "r²SCAN single point in our DFT code (108 atoms): 406 s on 16 vCPUs (AMD EPYC)."]}